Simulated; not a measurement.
{"material": "amorphous Ti₀.₉Zr₀.₁O₂ on GaN", "family": "amorphous insulators on GaN and silicon carbide", "design": {"channel": "GaN", "host": "Ti", "guest": "Zr", "share": 0.1, "nitrogen": 0}, "what": "one cell of amorphous Ti₀.₉Zr₀.₁O₂", "formula": "Ti31Zr3O68", "method": "Quenched from the melt with the learned potential PET-MAD, which also gave the vibrations, and relaxed with its cell in r²SCAN (our DFT code). The gap with vibrations is from one snapshot, so its difference from the gap at rest is noisy. A gap is at Γ. It passes over one filled level for every 20 anions, and up to as many empty ones that are spread over fewer than ten atoms. The number of empty levels that are passed over is 0 in r²SCAN, 0 in HSE06, and in dielectric-dependent PBE0 0 at rest and 2 in the snapshot. So those four gaps may not all end on the same level. With no empty level passed over in each, and the same filled ones, the gaps would be 3.07, 4.23, 4.62 and 4.09 eV. Our DFT code is version 0.2.0, and VASP is version 6.6.1, in our patched build r10. PET-MAD gives forces in two ways, as the gradient of its energy and by a quicker direct prediction, which needn't agree with it. This cell was quenched with the gradient, and the glasses in the method's own check against measurements with the direct forces. The optical permittivity is from r²SCAN in VASP.", "check_against_measurements": {"summary": "Barriers for holes were compared with 18 photoemission values from three groups, mostly of simple oxides on GaN. A change of insulator within one group's values was 0.63 eV off, against 1.03 eV for predicting no change, but among the metal oxides alone it was hardly better than predicting no change. Barriers for electrons failed the same check (1.6 eV off, no better than no change), and oxynitrides, the interface's own dipole and the other properties are unchecked.", "properties": {"barrier for holes": {"bar": "missed, with an error in a change of 0.63 eV, where 0.5 was allowed and predicting no change gives 1.03", "least_change_taken_as_resolved": "0.65 eV"}}, "failed": {"barrier for electrons": "an error in a change of 1.63 eV, against a bar of 0.50 and 1.60 for predicting no change"}}, "known_limit": "Against 12 measured cases on GaN and SiC, ten of this method's conduction edges were within about 0.8 eV, as often high as low. MgO's was about 3 eV too low, and that of an oxide of Al and Ti 1.5 eV too high. So a change in the barrier for electrons between insulators was no better than predicting none.", "caveats": ["By our own rule, a cell is partly crystallised if its cations' strongest Bragg peak is over half a perfect crystal's. Glassy ones have 0.15 to 0.4 of it, and some lie between.", "The hybrid's gaps of these glasses can miss those of real films by about 2 eV either way. Silica's is 9.9 eV against a measured 8.9 (Afanas'ev and Stesmans, 2000), and MgO's barriers on GaN are 2.3 eV for holes and 0.1 for electrons, against a measured 1.2 and 2.8 (Supardan and colleagues, 2019)."], "quench_ps": 14.7, "partly_crystallised": false, "density_g_cm3": 3.587, "optical_permittivity_zz": 4.767, "gap_ev": {"r2scan": 3.073, "hse06": 4.231, "dielectric_dependent_pbe0": 4.619, "dielectric_dependent_pbe0_with_vibrations": 4.447}, "cations": {"Ti": {"anions_around": 5.226, "median_bond_angstrom": 1.9}, "Zr": {"anions_around": 7.333, "median_bond_angstrom": 2.175}}, "largest_force_left_ev_angstrom": 0.04, "structure_from_learned_potential": {"lattice_angstrom": [[10.992, 0.0, 0.0], [0.0, 10.992, 0.0], [0.0, 0.0, 10.992]], "sites_fractional": [["O", 0.6301, 0.7623, 0.1825], ["O", 0.3764, 0.635, 0.5567], ["O", 0.7024, 0.8956, 0.3769], ["O", 0.2429, 0.404, 0.3907], ["Ti", 0.7763, 0.717, 0.5297], ["Ti", 0.4196, 0.4671, 0.5721], ["O", 0.7836, 0.108, 0.5465], ["Ti", 0.7409, 0.4024, 0.0198], ["O", 0.4977, 0.5185, 0.1922], ["O", 0.9937, 0.5738, 0.2425], ["Ti", 0.2827, 0.7411, 0.1001], ["O", 0.0334, 0.9783, 0.4777], ["Zr", 0.1055, 0.3738, 0.5307], ["O", 0.3413, 0.9599, 0.8727], ["O", 0.3889, 0.6523, 0.011], ["Ti", 0.8426, 0.2817, 0.4482], ["Ti", 0.4486, 0.7851, 0.5059], ["Ti", 0.8296, 0.1909, 0.7001], ["O", 0.5334, 0.2811, 0.2067], ["Ti", 0.1068, 0.0931, 0.5735], ["O", 0.5492, 0.4547, 0.684], ["Zr", 0.0081, 0.0821, 0.8879], ["O", 0.9671, 0.2269, 0.5667], ["Ti", 0.8568, 0.494, 0.2663], ["O", 0.741, 0.7577, 0.923], ["O", 0.4961, 0.4755, 0.4211], ["O", 0.9784, 0.5947, 0.8899], ["O", 0.0914, 0.8518, 0.2579], ["O", 0.0126, 0.2332, 0.0288], ["O", 0.5896, 0.1577, 0.4285], ["O", 0.7057, 0.3687, 0.3666], ["O", 0.6765, 0.2529, 0.7639], ["O", 0.5968, 0.7108, 0.497], ["Ti", 0.7635, 0.726, 0.0794], ["O", 0.7197, 0.2273, 0.0403], ["O", 0.3219, 0.3879, 0.0304], ["O", 0.4064, 0.3001, 0.8068], ["O", 0.2451, 0.6289, 0.2241], ["O", 0.6207, 0.9457, 0.8396], ["O", 0.7613, 0.6059, 0.3611], ["Ti", 0.2412, 0.2995, 0.7942], ["Ti", 0.1475, 0.5238, 0.2929], ["Ti", 0.2286, 0.253, 0.3033], ["Ti", 0.0585, 0.7338, 0.8657], ["O", 0.1851, 0.2478, 0.6504], ["O", 0.7638, 0.5561, 0.1165], ["O", 0.2719, 0.0512, 0.543], ["Ti", 0.4743, 0.9587, 0.7742], ["O", 0.8043, 0.4388, 0.8641], ["Ti", 0.5748, 0.1612, 0.103], ["Ti", 0.4431, 0.4965, 0.0432], ["O", 0.4693, 0.9483, 0.4293], ["O", 0.7787, 0.3498, 0.5953], ["O", 0.1537, 0.746, 0.0026], ["O", 0.4502, 0.2928, 0.5502], ["O", 0.883, 0.0416, 0.0322], ["O", 0.2399, 0.1728, 0.1418], ["O", 0.8365, 0.0503, 0.7857], ["Ti", 0.7184, 0.4534, 0.7075], ["Ti", 0.4149, 0.0984, 0.4932], ["O", 0.3739, 0.1927, 0.358], ["O", 0.4864, 0.0951, 0.6678], ["O", 0.2061, 0.1773, 0.9013], ["Ti", 0.985, 0.4383, 0.8253], ["O", 0.7715, 0.5881, 0.6381], ["O", 0.1272, 0.2069, 0.417], ["O", 0.9951, 0.0782, 0.2226], ["O", 0.9495, 0.3939, 0.3948], ["Ti", 0.2991, 0.0313, 0.0164], ["Zr", 0.5809, 0.6152, 0.3169], ["O", 0.2116, 0.7849, 0.4943], ["O", 0.1388, 0.4, 0.886], ["O", 0.1449, 0.7009, 0.7266], ["O", 0.9262, 0.7521, 0.4739], ["O", 0.2602, 0.4633, 0.6361], ["O", 0.4537, 0.753, 0.3249], ["Ti", 0.5224, 0.2574, 0.7045], ["O", 0.9539, 0.863, 0.855], ["O", 0.0107, 0.4599, 0.6716], ["Ti", 0.7787, 0.8817, 0.8089], ["O", 0.0787, 0.0399, 0.7218], ["Ti", 0.5647, 0.8877, 0.281], ["O", 0.1118, 0.5661, 0.466], ["O", 0.4486, 0.1205, 0.0126], ["O", 0.766, 0.8283, 0.6558], ["O", 0.4521, 0.845, 0.6593], ["O", 0.1404, 0.3769, 0.1949], ["Ti", 0.723, 0.0604, 0.4053], ["Ti", 0.8933, 0.1776, 0.1333], ["Ti", 0.5498, 0.3127, 0.3673], ["Ti", 0.1781, 0.2981, 0.0496], ["O", 0.8862, 0.8152, 0.1282], ["Ti", 0.2041, 0.6429, 0.586], ["O", 0.337, 0.9023, 0.1165], ["O", 0.5877, 0.4371, 0.9775], ["O", 0.8561, 0.3602, 0.1551], ["O", 0.946, 0.2535, 0.8042], ["O", 0.6012, 0.0297, 0.2043], ["Ti", 0.0657, 0.832, 0.4203], ["O", 0.119, 0.9892, 0.0159], ["Ti", 0.0086, 0.9389, 0.1377], ["O", 0.8143, 0.167, 0.3159]]}, "structure_after_r2scan": {"lattice_angstrom": [[10.965, 0.032, -0.066], [0.032, 11.062, 0.062], [-0.066, 0.062, 10.86]], "sites_fractional": [["O", 0.6323, 0.7609, 0.189], ["O", 0.3851, 0.6308, 0.5562], ["O", 0.7245, 0.8957, 0.3944], ["O", 0.237, 0.406, 0.3949], ["Ti", 0.7685, 0.7403, 0.5113], ["Ti", 0.4221, 0.4636, 0.5753], ["O", 0.7847, 0.1132, 0.5461], ["Ti", 0.7395, 0.3981, 0.017], ["O", 0.4916, 0.5063, 0.1953], ["O", 0.987, 0.5748, 0.2401], ["Ti", 0.2911, 0.7407, 0.1066], ["O", 0.0382, 0.9739, 0.4786], ["Zr", 0.1007, 0.3756, 0.5327], ["O", 0.3445, 0.963, 0.8692], ["O", 0.3949, 0.6538, 0.014], ["Ti", 0.841, 0.2842, 0.4491], ["Ti", 0.4094, 0.7955, 0.4916], ["Ti", 0.8271, 0.192, 0.7033], ["O", 0.5388, 0.273, 0.2051], ["Ti", 0.107, 0.0945, 0.571], ["O", 0.5493, 0.4505, 0.6902], ["Zr", 0.01, 0.0832, 0.889], ["O", 0.9671, 0.2304, 0.5687], ["Ti", 0.8495, 0.4941, 0.2646], ["O", 0.7417, 0.7589, 0.9238], ["O", 0.5011, 0.473, 0.4266], ["O", 0.9821, 0.5943, 0.8914], ["O", 0.0945, 0.848, 0.2621], ["O", 0.0133, 0.2296, 0.0314], ["O", 0.5906, 0.1598, 0.43], ["O", 0.7072, 0.3693, 0.3629], ["O", 0.6771, 0.2399, 0.7723], ["O", 0.5878, 0.739, 0.4628], ["Ti", 0.7636, 0.7245, 0.0818], ["O", 0.7215, 0.2213, 0.0424], ["O", 0.3206, 0.3881, 0.0287], ["O", 0.4079, 0.2953, 0.8129], ["O", 0.2419, 0.6247, 0.2249], ["O", 0.6203, 0.942, 0.8337], ["O", 0.7535, 0.6063, 0.3535], ["Ti", 0.2424, 0.2975, 0.7961], ["Ti", 0.1398, 0.5255, 0.2931], ["Ti", 0.2272, 0.2571, 0.3051], ["Ti", 0.0625, 0.7321, 0.8684], ["O", 0.1873, 0.2498, 0.6489], ["O", 0.7612, 0.5534, 0.1103], ["O", 0.2725, 0.0531, 0.5421], ["Ti", 0.4731, 0.9532, 0.7664], ["O", 0.8018, 0.4424, 0.8592], ["Ti", 0.5834, 0.1488, 0.1117], ["Ti", 0.4421, 0.4942, 0.0416], ["O", 0.4657, 0.9522, 0.4242], ["O", 0.7724, 0.3497, 0.5975], ["O", 0.1597, 0.746, 0.006], ["O", 0.4499, 0.2912, 0.5549], ["O", 0.8838, 0.0389, 0.0327], ["O", 0.2407, 0.175, 0.1447], ["O", 0.8403, 0.0482, 0.7862], ["Ti", 0.7196, 0.4675, 0.6984], ["Ti", 0.4165, 0.1019, 0.4947], ["O", 0.3754, 0.2025, 0.3605], ["O", 0.4883, 0.0936, 0.666], ["O", 0.2074, 0.1754, 0.9034], ["Ti", 0.9821, 0.4389, 0.8263], ["O", 0.7522, 0.5988, 0.6178], ["O", 0.1233, 0.2088, 0.4153], ["O", 0.9961, 0.0716, 0.2253], ["O", 0.9492, 0.3974, 0.397], ["Ti", 0.3015, 0.0316, 0.0154], ["Zr", 0.57, 0.6143, 0.3162], ["O", 0.2311, 0.7861, 0.4921], ["O", 0.137, 0.3965, 0.8858], ["O", 0.1495, 0.7018, 0.7258], ["O", 0.9257, 0.7544, 0.467], ["O", 0.2593, 0.4659, 0.6411], ["O", 0.4363, 0.7562, 0.3075], ["Ti", 0.5252, 0.2549, 0.7109], ["O", 0.9569, 0.8593, 0.8563], ["O", 0.0031, 0.4631, 0.6702], ["Ti", 0.7816, 0.8827, 0.8078], ["O", 0.0812, 0.0437, 0.7221], ["Ti", 0.5737, 0.8755, 0.302], ["O", 0.1132, 0.5759, 0.4688], ["O", 0.4545, 0.1126, 0.0219], ["O", 0.7694, 0.8309, 0.6529], ["O", 0.443, 0.8441, 0.6473], ["O", 0.1374, 0.3796, 0.1937], ["Ti", 0.7266, 0.0626, 0.4028], ["Ti", 0.8937, 0.1748, 0.1347], ["Ti", 0.5497, 0.3115, 0.3659], ["Ti", 0.1766, 0.2989, 0.0511], ["O", 0.8879, 0.8121, 0.1297], ["Ti", 0.2126, 0.6344, 0.5918], ["O", 0.3339, 0.9033, 0.1153], ["O", 0.5854, 0.434, 0.9758], ["O", 0.8551, 0.3596, 0.153], ["O", 0.9447, 0.2547, 0.8069], ["O", 0.6146, 0.0211, 0.2242], ["Ti", 0.0707, 0.8282, 0.4233], ["O", 0.1203, 0.9883, 0.0169], ["Ti", 0.0092, 0.936, 0.1372], ["O", 0.8178, 0.1702, 0.3146]]}, "run_times": ["r²SCAN and HSE06 on the channel's crystal in our DFT code (4 atoms): 11 s on 16 vCPUs (Intel Xeon).", "melt and quench of the insulator on the channel with PET-MAD, 10 runs (288 atoms): 805 to 1,889 s each on 16 vCPUs (AMD EPYC, Intel Xeon).", "r²SCAN relaxation of the stack in our DFT code, 10 runs (378 atoms): 375 to 656 s each on 16 vCPUs (AMD EPYC, Intel Xeon).", "melt, quench and vibrations of the glass with PET-MAD, on its energy's gradient, 6 runs (102 atoms): 3,658 to 3,861 s each on 4 vCPUs (AMD EPYC).", "r²SCAN relaxation of the glass in our DFT code, 6 runs (102 atoms): 208 to 464 s each on 16 vCPUs (AMD EPYC, Intel Xeon).", "levels of the glass in our DFT code, once with HSE06 and twice with dielectric-dependent PBE0, 6 runs (102 atoms): 257 to 1,268 s each on 16 vCPUs (AMD EPYC, Intel Xeon)."]}